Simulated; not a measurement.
{"formula": "Ba2ScTaO6", "space_group": "Fm-3m", "property": "quasiparticle band gap", "method": {"name": "G₀W₀ from r²SCAN, without phonons or spin–orbit coupling, but for the values that name the coupling", "program": "dft", "known_error": "In our tests on 47 oxides of early transition metals, G₀W₀ from r²SCAN was nearly always too wide: by 0.3 eV on average against ten band gaps, and by 1.2 against 37 edges of absorption. With Ti, V or Cr that is probably partly because our basis is incomplete."}, "notes": ["For the gap with spin–orbit coupling, each band edge is moved as the coupling moves it in r²SCAN.", "Excitons absorb light below this gap: by some tens of meV in a covalent semiconductor, by up to several tenths of an eV in an oxide, and by 1 to 4 eV where molecular ions or separate groups, such as NO₂⁻ or VO₄³⁻, hold them.", "The DFT code gives the quasiparticle levels, and our own scripts extrapolate them in plane waves and k-points and interpolate them onto a denser mesh of k-points.", "Coordinates of k are in the reciprocal axes of the conventional cell."], "caution": "Some of these results are doubtful; see the notes after them.", "structure": {"cell": {"a": 8.237}, "sites": [["Ba", "8c", 0.25, 0.25, 0.25], ["Sc", "4a", 0, 0, 0], ["Ta", "4b", 0.5, 0.5, 0.5], ["O", "24e", 0.2574, 0, 0]], "relaxed_in": "r²SCAN", "starting_structure": "a calculated one from the Materials Project"}, "values": {"band_gap_eV": 5.21, "gap_type": "direct, or nearly so", "valence_top_at": "Γ", "conduction_bottom_at": "Γ", "least_direct_gap_eV": 5.21, "numerical_error_eV": 0.08, "quasiparticle_weight_at_valence_top": 0.76, "quasiparticle_weight_at_conduction_bottom": 0.81, "gap_between_the_same_states_in_r²SCAN_eV": 3.63, "gap_between_the_same_states_with_bare_exchange_eV": 14.1, "band_gap_with_spin_orbit_eV": 5.14, "least_direct_gap_with_spin_orbit_eV": 5.14}, "measured": ["Measured: band gap 4.66 eV (powder, diffuse reflectance)."], "ground_state": {"method": "r²SCAN", "program": "dft", "energy_above_hull_meV_per_atom": 0, "band_gap_eV": 3.63, "band_gap_with_spin_orbit_eV": 3.56, "magnetic_order": "none"}, "notes_on_the_results": {"notes": ["Other k-points, in another valley or along a flat band, lie so near an edge in energy that whether the gap is direct is too close to tell. Taken at face value, the valence band is 0.03 eV lower at a point near k = (0.5, 0, 0) than at Γ.", "On 64 k-points, with the screening and the empty bands cut off at 100 eV, G₀W₀'s gap is an unconverged 4.87 eV. Extrapolating the mesh, from 16 and 64 points, changes that by 0.00 eV. Extrapolating the basis, by runs with harder PAW files and cutoffs of up to 260 eV on a coarser mesh, and by a remainder that is fitted to higher cutoffs in small cells, changes it by +0.34 eV. The numerical error is about ±0.08 eV, mostly from the basis."]}, "run_times": {"this_property": ["G₀W₀@r²SCAN quasiparticle energies with their ground state, 6 runs (10 atoms): from 8 s (4 k-points, 357 bands, 100 eV screening cutoff) to 41 s (4 k-points, 1,377 bands, 260 eV screening cutoff) on 4 vCPUs (AMD EPYC), summing to 2.0 min.", "r²SCAN single point with band energies (10 atoms, 4×4×4 k-mesh, bands at 4 k-points): 3 s on 4 vCPUs (Intel Xeon 6975P-C).", "r²SCAN+SOC single point with band energies (10 atoms, 4×4×4 k-mesh, with a search for the band edges over many further k-points): 6 s on 16 vCPUs (AMD EPYC).", "Together these used 9.7 vCPU-minutes."]}}